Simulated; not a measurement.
{"formula": "Cs2Be3S4", "space_group": "Ibam", "property": "spin–orbit splittings at the band edges", "method": {"name": "r²SCAN with spin–orbit coupling", "program": "dft", "known_error": "In our tests on 11 semiconductors with no atom heavier than tellurium, r²SCAN's split-off energies were typically 5% under the measured ones (in Carrier and Wei, arXiv:cond-mat/0403409), while its gaps are usually too narrow, and its spin splittings have had only one test against measurement (Sakano et al., arXiv:1205.3005)."}, "notes": ["The bands, and so the gap, were made self-consistent with spin–orbit coupling, with no atom moved.", "The crystal has an inversion, which with time reversal keeps every level twofold, so no band's spins are split.", "Coordinates of k are in the reciprocal axes of the conventional cell.", "The remaining notes are on the crystal's structure and ground state.", "The gap in r²SCAN is typically 20 to 30% too narrow, by our tests."], "caution": "Some of these results are doubtful; see the notes after them.", "structure": {"cell": {"a": 5.35, "b": 10.548, "c": 13.86}, "sites": [["Cs", "8j", 0.2376, 0.3776, 0], ["Be", "4a", 0, 0, 0.25], ["Be", "8g", 0, 0.2645, 0.25], ["S", "16k", 0.2236, 0.1332, 0.1689]], "relaxed_in": "r²SCAN", "starting_structure": "a guess, made by putting other elements into another crystal's structure, and relaxing or resizing it with learned potentials"}, "values": {"r²SCAN_gap_without_the_coupling_eV": 3.42, "r²SCAN_gap_with_the_coupling_eV": 3.4, "valence_top_at": "Γ", "conduction_bottom_at": "zone-boundary point k = (0, 0, 1)", "valence_spin_splitting_meV": 0, "valence_spin_splitting_coefficient_α_eV_Å": 0, "conduction_spin_splitting_meV": 0, "conduction_spin_splitting_coefficient_α_eV_Å": 0}, "ground_state": {"method": "r²SCAN", "program": "dft", "energy_above_hull_meV_per_atom": 3, "magnetic_order": "none"}, "notes_on_the_results": {"notes": ["Without the coupling, the valence edge at Γ has three levels within 125 meV. With it, the second pair of levels there lies 88 meV lower than the first, and the third 193 meV lower. The closest fit to one threefold level has a split-off energy of 123 meV. That doesn't count as a value, since without the coupling another level lies only 188 meV beyond them, and may be among those pairs.", "Without the coupling, the conduction edge isn't a threefold level that lies clear of the other bands, so it gets no split-off energy."]}, "run_times": {"this_property": ["r²SCAN+SOC single point with band energies (18 atoms, 45 k-points, with a search for the band edges over many further k-points): 22 s on 16 vCPUs (Intel Xeon)."]}}